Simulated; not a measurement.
{"formula": "SbSeI", "space_group": "Pnma", "property": "lattice thermal conductivity", "of": {"temperature_K": 600}, "method": {"name": "the phonons' Boltzmann equation with three-phonon, four-phonon and isotope scattering, and wave-like tunnelling between branches, on forces from r²SCAN+rVV10", "program": "The DFT code, phono3py 4.13 and FourPhonon 1.3, with our own scripts for the force constants", "known_error": "In our test of r²SCAN+rVV10 near 300 K on 14 crystals of layers or chains, and none of molecules, it was typically a factor of 1.4 from the measured value, and mostly too high."}, "notes": ["The conductivity is a mean over directions, for the perfect lattice as it is at 0 K, whether or not that survives to this temperature.", "The force constants were fitted to the forces in 118 randomly displaced supercells, with Born charges found by perturbation theory with r²SCAN.", "The strongest bonds set the cubic forces' share, which says little of a loosely held atom.", "The carriers' medians are weighted by the heat that each mode carries, and that of the free path needn't be the product of the other two. These medians follow whichever modes still carry the heat, so more scattering can raise them.", "Branches are counted from the lowest at each wavevector.", "The phonons' mesh has 735 wavevectors, and a listed mode's share of the heat is that of all its equivalent wavevectors together. The modes nearest Γ also stand for the longer waves that the mesh misses, so their shares, and those of the lowest frequencies, depend on the mesh. The four-phonon rates are sampled at random, so the lifetime and share of a mode that is scattered mostly that way can be far off.", "Tunnelling between branches is in the conductivity, and is left out of the shares of the heat and of the medians.", "Wavevectors q are in the reciprocal axes of the conventional cell.", "The values leave out spin–orbit coupling.", "The remaining notes are on the crystal's structure and ground state.", "The gap in r²SCAN+rVV10 is typically 20 to 30% too narrow, by our tests.", "With spin–orbit coupling a gap in r²SCAN+rVV10 is usually too narrow, so it needn't be nearer the real one than the gap without."], "caution": "Some of these results are doubtful; see the notes after them.", "structure": {"cell": {"a": 8.833, "b": 4.14, "c": 10.506}, "sites": [["Sb", "4c", 0.1151, 0.25, 0.1293], ["Se", "4c", 0.3355, 0.25, 0.4539], ["I", "4c", 0.0158, 0.25, 0.6744]], "relaxed_in": "r²SCAN+rVV10", "starting_structure": "a measured one from the Crystallography Open Database"}, "values": {"conductivity_W_per_m_K": 0.66, "conductivity_by_axis_W_per_m_K": {"a": null, "b": 1.4, "c": null}, "isotopically_pure_conductivity_W_per_m_K": 0.66, "conductivity_in_100_nm_grains_W_per_m_K": 0.6, "frequency_below_which_heat_is_carried_in_100_nm_grains_cm-1": {"50%": 35, "90%": 106}, "percent_of_heat_by_the_lowest_three_branches_in_100_nm_grains": 52, "lattice_thermal_diffusivity_mm2_per_s": 0.51, "isochoric_heat_capacity_MJ_per_m3_K": 1.29, "heat_carriers": {"median_free_path_nm": 6.0, "median_speed_km_per_s": 1.4, "median_lifetime_ps": 4.3, "percent_of_heat_capacity_that_carries_half_the_heat": 2.8}, "frequency_below_which_heat_is_carried_cm-1": {"50%": 33, "90%": 95}, "percent_of_heat_by_frequency_cm-1": {"0 to 20": 27, "20 to 40": 39, "40 to 60": 13, "60 to 80": 8, "80 to 100": 3, "100 to 120": 2, "120 to 140": 1, "140 to 160": 3, "over 160": 3}, "percent_of_heat_by_branch": {"1": 18, "2": 19, "3": 19, "4": 10, "5": 6, "6": 3, "7 to 36": 25}, "modes_that_carry_the_most_heat": [{"branch": 3, "at": "q = (0, 1/15, 0)", "equivalent_wavevectors": 2, "frequency_cm-1": 17, "speed_km_per_s": 3.1, "lifetime_ps": 22, "percent_of_heat": 2.4}, {"branch": 3, "at": "q = (0, 0, 1/7)", "equivalent_wavevectors": 2, "frequency_cm-1": 10, "speed_km_per_s": 2.2, "lifetime_ps": 46, "percent_of_heat": 2.0}, {"branch": 3, "at": "q = (0, 1/15, 1/7)", "equivalent_wavevectors": 4, "frequency_cm-1": 20, "speed_km_per_s": 2.8, "lifetime_ps": 11, "percent_of_heat": 1.6}, {"branch": 3, "at": "q = (1/7, 1/15, 1/7)", "equivalent_wavevectors": 8, "frequency_cm-1": 22, "speed_km_per_s": 2.5, "lifetime_ps": 7.5, "percent_of_heat": 1.5}, {"branch": 3, "at": "q = (1/7, 1/15, 0)", "equivalent_wavevectors": 4, "frequency_cm-1": 19, "speed_km_per_s": 2.7, "lifetime_ps": 10, "percent_of_heat": 1.4}, {"branch": 2, "at": "q = (0, 1/15, 1/7)", "equivalent_wavevectors": 4, "frequency_cm-1": 10, "speed_km_per_s": 1.4, "lifetime_ps": 34, "percent_of_heat": 1.3}, {"branch": 1, "at": "q = (1/7, 1/15, 1/7)", "equivalent_wavevectors": 8, "frequency_cm-1": 11, "speed_km_per_s": 1.4, "lifetime_ps": 17, "percent_of_heat": 1.1}, {"branch": 2, "at": "q = (1/7, 1/15, 1/7)", "equivalent_wavevectors": 8, "frequency_cm-1": 14, "speed_km_per_s": 1.5, "lifetime_ps": 14, "percent_of_heat": 1.0}], "heat_capacity_weighted_anharmonic_linewidth_percent_of_frequency": 7.0, "cubic_forces_at_classical_thermal_displacements_percent_of_harmonic": 25, "four_phonon_percent_of_heat_carrying_phonons_scattering": 20, "tunnelling_percent_of_conductivity": 19}, "ground_state": {"method": "r²SCAN+rVV10", "program": "dft", "energy_above_hull_meV_per_atom": 0, "magnetic_order": "none"}, "notes_on_the_results": {"notes": ["The lowest value by direction isn't settled, since much of it is tunnelling between modes, which this method overestimates across weakly bound layers or chains. So only the highest counts as a value. The middle principal value, 0.34, may be too high, since 28% of it is tunnelling between modes, which this method overestimates across weakly bound chains or molecules.", "The conductivity would be 25% higher without four-phonon scattering, and 4% lower in the relaxation-time approximation.", "Our own correction for the longest sound waves, which phono3py's mesh samples poorly, gives 7% of the conductivity.", "The grains' walls are taken to scatter every phonon. The conductivity in grains includes 0.12 W/(m K) of tunnelling, which was calculated again with the walls' scattering added to the modes' widths.", "Tunnelling isn't calculated again for the mean values without four-phonon scattering and with one isotope of each element, but is held at 0.12 W/(m K).", "By the fitted force constants, the lowest optical mode at Γ is 24 cm⁻¹, moving the atoms mostly along b, with 65% of its kinetic energy on Sb, 20% on Se and 15% on I; and the lowest mode of the waves that double the cell, at q = (1/2, 0, 0), is 18 cm⁻¹, moving the atoms mostly along b, with 54% of its kinetic energy on Sb, 25% on I and 22% on Se. Under 40 cm⁻¹ the fit can be off by tens of cm⁻¹, and can hide a weak instability. A mode can be low because its atoms are heavy, so these shares needn't show which atom is held most loosely.", "At 600 K its phonons are strongly damped. Heat then also shifts their frequencies, which is left out, and can change the value by a third or more.", "A separate calculation of its harmonic spectrum, by frozen waves, found no imaginary mode at its own wavevectors."]}, "run_times": {"this_property": ["Drawing of randomly displaced supercells: 1 s on 4 vCPUs (AMD EPYC).", "r²SCAN+rVV10 single point, 122 runs: from 11 s (48 atoms, 4 k-points) to 66 s (60 atoms, 18 k-points) on 16 vCPUs, summing to 41 min.", "r²SCAN DFPT permittivity and Born charges with their ground state (12 atoms, 40 k-points, further k-points of its own for the field's response): 53 s on 16 vCPUs (AMD EPYC).", "phono3py and FourPhonon, phonon Boltzmann transport with three-phonon scattering and randomly sampled four-phonon processes, after a fit of force constants to given forces (12 atoms, 735 three-phonon q-points): 3.6 min on 16 vCPUs (AMD EPYC).", "Together these used 12 vCPU-hours."]}}